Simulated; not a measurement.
{"material": "amorphous Sb₄₈Te₂₉Se₂₃", "nominal_atomic_percent": {"Sb": 48.0, "Se": 23.0, "Te": 29.0}, "how_its_cells_were_made": "A learned potential (a NEP) cooled 6 melts of about 100 atoms (starting temperature 1200 K) at 0.7 to 2.1 K/ps, under 0.3 GPa, and another, PET-MAD, annealed them. VASP, in r²SCAN+rVV10 without spin, then relaxed each glass's atoms and volume at 0 K. The melts were cooled under a load, which was chosen to bring six trial glasses near their measured densities. So fast a quench leaves more disorder than a real glass has, and the composition may really crystallise or unmix.", "cells": 6, "density": {"method": "The volume that VASP's r²SCAN+rVV10 gave after the learned potential's quench.", "known_error": "It was about 4% under the measured density in 32 chalcogenide glasses and films.", "g_per_cm3": 5.71}, "thermal_conductivity": {"method": "Calculated by the harmonic theory of Allen and Feldman, in r²SCAN+rVV10 without spin, by our plane-wave PAW DFT code. That relaxed each cell's atoms again at its volume, to 0.003 eV/Å, and found its force constants by perturbation theory, at 300 eV and Γ. They were interpolated to 4×4×4 wavevectors, with the long-ranged forces of the Born charges. Those forces are left out in cells 2 and 3, and the levels there are smeared by 0.05 eV. A mode's diffusivity sums its couplings to the others by the heat flux, and we gave that sum's delta function a Gaussian's standard deviation of 0.29 meV, which is four spacings of the lower half of the modes. The modes have Bose–Einstein statistics, and the structure is frozen at every temperature. Anharmonicity, the long free paths of sound waves, any electrons' heat and a film's interfaces are left out.", "known_error": "It usually reads low, and it failed its check on changes. For about 35 chalcogenide glasses and films at room temperature, it gave a median of about 0.75 of the measured value, and 0.6 to 1.15 for eight in ten. Most bulk selenides read about 0.7, as did Ge₂Sb₂Te₅, the best-measured film, while one laboratory's films and two Te-rich glasses mostly read high. It followed the changes among bulk Ge–Ga–Se glasses, but among like tellurides it did worse than assuming none. Other temperatures are unchecked, and many such glasses soften or crystallise below 600 K.", "numerical_tests": "In tests on about ten chalcogenide cells, another k-point moved the value at 300 K by up to 4%, and the recommended 500 eV by about 1% at most. Leaving out the Born charges' forces lowered it by 2 to 6%. VASP's force constants, with our own sum, gave 7% more in one cell. Twice the atoms moved GeSe₂'s by −1 ± 3%.", "cautions": ["Some of these results are doubtful; see the notes after them."], "at_300_k_w_per_m_k": 0.172, "its_standard_error_over_the_cells": 0.003, "by_cell_at_300_k_w_per_m_k": {"1": 0.173, "2": 0.17, "3": 0.169, "4": 0.184, "5": 0.174, "6": 0.162}, "thermal_diffusivity_at_300_k_mm2_per_s": 0.141, "by_temperature_w_per_m_k": {"100 K": 0.159, "150 K": 0.167, "200 K": 0.17, "250 K": 0.171, "300 K": 0.172, "400 K": 0.173, "500 K": 0.173, "600 K": 0.173}, "notes_on_the_results": {"cautions": ["In cell 5, some interpolated modes away from Γ are imaginary, and are left out.", "Cell 2: Its response to a field was very uneven, or off by over 10% by the program's estimate, so it was run again without the field.", "Cell 5: It had an imaginary mode of 3.6 cm⁻¹ at Γ, and was pushed along that and relaxed again."]}}, "minimum_thermal_conductivity": {"method": "Cahill and Pohl's formula, for comparison, with the speeds of sound from Voigt's averages of VASP's r²SCAN+rVV10 elastic constants. For those a learned potential proposed how the ions follow a strain.", "known_error": "It reads high. For about 35 chalcogenides, the value at 300 K was a median 1.3 times the measured one, and 1.1 to 2.1 for eight in ten. Such cells' Young's moduli average about 14% under the measured ones, so the speeds are probably a little low.", "longitudinal_and_transverse_speeds_km_per_s": [2.28, 1.23], "at_300_k_w_per_m_k": 0.25, "at_high_temperature_w_per_m_k": 0.26}, "thermodynamics": {"method": "Our harmonic sums over the same r²SCAN+rVV10 modes of our DFT code, at constant volume.", "known_error": "They weren't checked against measurements. They leave out anharmonicity, expansion, the glass transition and the configurational entropy.", "heat_capacity_j_per_g_k": {"100 K": 0.18, "150 K": 0.2, "200 K": 0.208, "250 K": 0.212, "300 K": 0.214, "400 K": 0.216, "500 K": 0.218, "600 K": 0.218}, "vibrational_entropy_at_300_k_j_per_k_and_mole_of_atoms": 48.3, "zero_point_energy_mev_per_atom": 18.6}, "vibrations": {"method": "Our sums over the same harmonic r²SCAN+rVV10 modes and Allen–Feldman diffusivities of our DFT code, with the cells pooled. A participation ratio is 1 where all atoms share a mode's energy equally.", "known_error": "They weren't checked against measurements. In four cells of various glasses, VASP's wavenumbers agreed within about 5 cm⁻¹ (root mean square). So small a cell describes the lowest band poorly, and overstates a localised mode's participation ratio.", "columns": ["per cent of the modes", "their mean diffusivity in mm²/s", "per cent of the conductivity at 300 K", "their mean participation ratio at Γ", "per cent of the infrared intensity at Γ, by the Born charges of cells 1, 4, 5 and 6"], "by_wavenumber_per_cm": {"0 to 20": [3.1, 0.517, 11.6, 0.44, 1.3], "20 to 40": [11.6, 0.297, 25.1, 0.5, 4.8], "40 to 60": [15.7, 0.205, 23.3, 0.51, 7.3], "60 to 80": [14.8, 0.15, 16.1, 0.47, 9.8], "80 to 100": [10.4, 0.105, 7.9, 0.34, 12.2], "100 to 120": [7.1, 0.075, 3.8, 0.2, 13.8], "120 to 140": [7.7, 0.065, 3.5, 0.21, 16.4], "140 to 160": [11.7, 0.061, 5.0, 0.27, 13.5], "160 to 180": [9.1, 0.043, 2.7, 0.2, 8.9], "180 to 200": [4.9, 0.025, 0.8, 0.09, 8.2], "200 to 220": [3.4, 0.009, 0.2, 0.05, 3.5], "220 to 240": [0.6, 0.002, 0.0, 0.03, 0.4]}}, "dielectric_response": {"method": "Perturbation theory in r²SCAN+rVV10 by our DFT code, on one shifted k-point, with the ions' part from the harmonic modes at Γ. One soft mode can dominate that part in a cell, so these are medians over cells 1, 4, 5 and 6.", "known_error": "These weren't checked against measurements, and defect levels in a quenched cell's gap can inflate them. In 99 chalcogenide cells the electronic constant was a median 6% above that of a method in VASP, and the static one 9%. In cells 1, 4, 5 and 6, the program warned that the k-points may be too few for this response.", "electronic_dielectric_constant": 17.6, "static_dielectric_constant": 50.4, "mean_born_charges_e": {"Sb": 2.66, "Se": -2.72, "Te": -2.3}}, "notes_on_the_results": {"remarks": ["1 of the 6 melts showed Bragg peaks at first, and ended amorphous only when cooled again, faster."]}, "run_times": ["r²SCAN+rVV10 relaxation, perturbation theory with a field and Allen–Feldman sums in our DFT code, 5 runs (100 atoms): 2,717 to 5,929 s each on 16 vCPUs (AMD EPYC).", "r²SCAN+rVV10 relaxation, perturbation theory and Allen–Feldman sums in our DFT code, 2 runs (100 atoms): 2,951 to 3,549 s each on 16 vCPUs (AMD EPYC)."]}